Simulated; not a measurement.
{"material": "P6₃/mmc Cr₂AlC(0001) on P6₃/mcm Hf₅Si₃(0001)", "family": "joints between two conductors", "design": {"substrate": "Hf5Si3", "film": "Cr2AlC", "fit": 1}, "method": "One abrupt interface between two stoichiometric slabs in vacuum, at 0 K, with the film strained to the substrate. Indices are on the axes of each space group's standard setting. Each crystal was relaxed beforehand in r²SCAN+rVV10 in VASP. The learned potential PET-MAD ranked its faces and endings, and with D3 chose the arrangement, and but for magnetic metals and some other magnets set the film's thinning and inner displacements and each slab's far face, which DFT holds as they are. r²SCAN+rVV10 in our DFT code (PAW, 480 eV, dipole correction) relaxed up to 6 Å on each side of the interface, and the same atoms of each slab alone, for up to three pairs of endings. The values are those of the pair with the highest work of separation less the cost of its two cuts, which is the potential's less what the bare slabs gain in DFT.", "check_against_measurements": {"summary": "The works were compared with published values for 30 pairs. The 6 pairs of solid elements, whose values rest on estimated surface energies, were 0.27 J/m² off (root mean square), but the 24 of a metal on a carbide, nitride or boride, mostly measured as liquid drops and then raised by 28% (the median by which the solid metals' calculated surface energies exceed their liquids' measured surface tensions), were 1.3 J/m² too high on average, and their differences hardly beat predicting none (1.15 against 1.26 J/m²). The work functions of 41 faces, nearly all of elements, were 0.31 eV off, and 0.11 eV too low on average. Works between other compounds, and the distance, are unchecked. About a fifth of the library was added after this comparison: most of its magnets, ordered alloys and semimetals, every crystal of over 24 atoms, and those with Pr, Nd or a noble gas.", "properties": {"work of separation": {"bar": "missed, with an error in a change of 1.18 J/m², against a bar of 0.45 and 1.44 for predicting no change", "least_change_taken_as_resolved": "1.45 J/m²"}, "contact potential": {"bar": "missed, with an error in a change of 0.41 eV, against a bar of 0.30 and 0.82 for predicting no change", "least_change_taken_as_resolved": "0.45 eV"}}}, "warnings": ["Cr₂AlC is taken to have no magnetic order, and so has no spin here, whether or not r²SCAN would give it a moment.", "Nothing tests how far the two crystals would react in time, or whether this interface could be grown. Other faces, endings or oxygen contents can give very different values."], "substrate": {"formula": "Hf5Si3", "space_group": "P6_3/mcm", "lattice_lengths_A": [7.846, 7.846, 5.456], "face": "(0001)", "cells_in_the_ending": 1, "outer_planes_before_relaxing": "Hf₃Si₃, Hf₂ at 1.4 Å, Hf₃Si₃ at 2.7 Å", "on_the_relaxed_bare_face": "each element's outermost atom lies at a depth of 0.0 Å for Si and 0.2 Å for Hf", "bare_work_function_eV": 4.22}, "film": {"formula": "Cr2AlC", "space_group": "P6_3/mmc", "lattice_lengths_A": [2.824, 2.824, 12.603], "face": "(0001)", "cells_in_the_ending": 1, "outer_planes_before_relaxing": "Cr, C at 1.1 Å, Cr at 2.1 Å", "on_the_relaxed_bare_face": "each element's outermost atom lies at a depth of 0.0 Å for Cr, 0.9 Å for C and 4.0 Å for Al", "note": "The lattice lengths are the unstrained crystal's, and the bare levels the strained film's.", "bare_work_function_eV": 4.59}, "fit": "7 cells of Cr₂AlC(0001) on 1 of Hf₅Si₃(0001), with [5-4-10] along [11-20], in 53.3 Å² and 96 atoms; the film is strained by +5.0% and +5.0% in the plane and −4.0% along its normal", "values": {"work_of_separation_J_per_m2": 4.61, "shortest_distance_across_A": 2.46, "contact_potential_eV": 0.37}, "standard_errors": {}, "definitions": {"work_of_separation_J_per_m2": "The energy to part the interface into two relaxed slabs, with the film still strained.", "shortest_distance_across_A": "The shortest distance between an atom of the substrate and one of the film.", "contact_potential_eV": "The film's work function less the substrate's, on the bare faces that join."}, "search": ["the learned potential PET-MAD, with D3's dispersion, relaxed 128 placings of 6 pairs of endings, and has a work of separation of 4.63 J/m² for this one", "Hf₅Si₃ ends, before relaxing and in one cell of its face, in Hf₃Si₃, Hf₂ at 1.4 Å, Hf₃Si₃ at 2.7 Å", "Cr₂AlC ends, before relaxing and in one cell of its face, in Cr, C at 1.1 Å, Cr at 2.1 Å"], "other_endings": ["in the same DFT with Hf₅Si₃ ending in Hf, Hf₃Si₃ at 1.4 Å, Hf₂ at 2.7 Å (the cut goes through a plane of Hf₂, and leaves it partly filled, with Hf), which ranks 0.77 J/m² behind: contact potential +1.39 eV and work of separation 3.95 J/m², with a bare work function of 3.20 eV for Hf₅Si₃ and Cr–Si nearest across (its joined cell's furthest atom, of Cr, moved 0.48 Å)", "in the same DFT with Hf₅Si₃ ending in Hf₂, Hf₃Si₃ at 1.4 Å, Hf₂ at 2.7 Å and Cr₂AlC ending in Al, Cr at 2.1 Å, which ranks 0.90 J/m² behind: contact potential +1.39 eV and work of separation 3.76 J/m², with a bare work function of 3.12 eV for Hf₅Si₃, a bare work function of 4.51 eV for Cr₂AlC and Al–Si nearest across (its joined cell's furthest atom, of Al, moved 0.98 Å)"], "bonding": "shortest distance across 2.46 Å (Cr–Si, the film's atom first); contacts within 1.17 times their covalent radii and 0.7 Å of both atoms' shortest: Cr–Si 16.9 per nm² at 2.46–2.91 Å, Cr–Hf 18.8 per nm² at 2.69–3.06 Å", "structure": {"cell_A": [[7.846, 0.0, 0.0], [-3.923, 6.795, 0.0], [0.0, 0.0, 38.4]], "symbols": "Hf Hf Hf Hf Hf Si Si Si Hf Hf Hf Hf Hf Si Si Si Hf Hf Hf Hf Hf Si Si Si Hf Hf Hf Hf Hf Si Si Si Hf Hf Hf Hf Hf Si Si Si Al Cr C Cr Al Cr C Cr Al Cr C Cr Al Cr C Cr Al Cr C Cr Al Cr C Cr Al Cr C Cr Al Cr C Cr Al Cr C Cr Al Cr C Cr Al Cr C Cr Al Cr C Cr Al Cr C Cr Al Cr C Cr", "substrate_atoms": 40, "positions_from_the_learned_potential_A": [[3.93, 2.27, 6.97], [-0.01, 4.54, 6.97], [-2.94, 5.1, 8.51], [5.89, 0.0, 8.51], [0.98, 1.7, 8.51], [-1.55, 2.69, 8.29], [3.11, 0.0, 8.29], [2.37, 4.1, 8.29], [-0.0, 4.53, 9.69], [3.92, 2.26, 9.69], [6.85, 1.72, 11.11], [1.99, 0.0, 11.11], [2.93, 5.07, 11.11], [-2.39, 4.14, 11.11], [0.86, 6.79, 11.11], [1.53, 2.65, 11.11], [3.92, 2.26, 12.47], [0.0, 4.53, 12.47], [-2.93, 5.08, 13.83], [5.86, 0.0, 13.83], [0.99, 1.72, 13.83], [-1.53, 2.65, 13.83], [3.06, 0.0, 13.83], [2.39, 4.14, 13.83], [0.0, 4.53, 15.24], [3.92, 2.26, 15.19], [6.84, 1.74, 16.55], [2.01, 0.0, 16.55], [2.93, 5.05, 16.54], [-2.37, 4.13, 16.54], [0.85, 6.78, 16.54], [1.53, 2.67, 16.55], [3.92, 2.26, 17.94], [-0.0, 4.53, 18.2], [4.88, 5.12, 19.06], [5.92, 0.01, 19.06], [0.98, 1.66, 19.06], [6.24, 2.65, 19.29], [3.1, 0.07, 19.29], [2.44, 4.08, 19.28], [-2.79, 5.5, 31.43], [-1.68, 4.2, 29.33], [-1.12, 5.82, 28.34], [-2.8, 5.49, 27.32], [-1.71, 4.18, 25.29], [-2.82, 5.44, 23.24], [-1.11, 5.8, 22.32], [-1.57, 4.21, 21.24], [5.61, 2.59, 31.43], [6.73, 1.29, 29.33], [-0.56, 2.9, 28.34], [5.61, 2.58, 27.32], [6.73, 1.3, 25.27], [5.55, 2.6, 23.19], [-0.54, 2.93, 22.32], [6.8, 1.33, 21.3], [2.81, 3.56, 31.43], [3.93, 2.26, 29.33], [4.49, 3.87, 28.34], [2.81, 3.55, 27.32], [3.93, 2.26, 25.27], [2.83, 3.51, 23.19], [4.49, 3.86, 22.12], [3.93, 2.27, 20.96], [2.25, 6.47, 31.43], [3.37, 5.17, 29.33], [3.93, 6.79, 28.34], [2.25, 6.47, 27.32], [3.36, 5.16, 25.27], [2.21, 6.52, 23.24], [0.0, 0.0, 22.28], [3.3, 5.22, 21.3], [3.37, 0.64, 31.43], [0.56, 6.14, 29.33], [5.05, 0.96, 28.34], [3.37, 0.64, 27.32], [0.56, 6.18, 25.29], [3.4, 0.7, 23.19], [5.02, 0.99, 22.12], [0.52, 6.06, 21.24], [0.57, 1.61, 31.43], [1.69, 0.32, 29.33], [2.25, 1.93, 28.34], [0.57, 1.61, 27.32], [1.7, 0.32, 25.27], [0.62, 1.63, 23.24], [2.27, 1.96, 22.12], [1.69, 0.25, 21.3], [0.01, 4.53, 31.43], [1.12, 3.23, 29.33], [1.68, 4.85, 28.34], [0.0, 4.52, 27.32], [1.16, 3.21, 25.29], [0.01, 4.53, 23.34], [1.67, 4.86, 22.32], [1.08, 3.33, 21.24]], "relaxed_positions_A": [[3.93, 2.27, 6.97], [-0.01, 4.54, 6.97], [-2.94, 5.1, 8.51], [5.89, 0.0, 8.51], [0.98, 1.7, 8.51], [-1.55, 2.69, 8.29], [3.11, 0.0, 8.29], [2.37, 4.1, 8.29], [-0.0, 4.53, 9.69], [3.92, 2.26, 9.69], [6.85, 1.72, 11.11], [1.99, 0.0, 11.11], [2.93, 5.07, 11.11], [-2.39, 4.14, 11.11], [0.86, 6.79, 11.11], [1.53, 2.65, 11.11], [3.92, 2.26, 12.47], [0.0, 4.53, 12.47], [-2.93, 5.08, 13.83], [5.86, 0.0, 13.83], [0.99, 1.72, 13.83], [-1.53, 2.65, 13.83], [3.06, 0.0, 13.83], [2.39, 4.14, 13.83], [0.0, 4.53, 15.25], [3.92, 2.27, 15.21], [6.84, 1.72, 16.58], [1.99, 0.01, 16.58], [2.94, 5.07, 16.58], [-2.37, 4.13, 16.55], [0.83, 6.78, 16.55], [1.53, 2.68, 16.55], [3.92, 2.26, 17.98], [0.0, 4.53, 18.24], [4.9, 5.09, 19.11], [5.89, 0.01, 19.11], [0.99, 1.69, 19.11], [6.24, 2.63, 19.32], [3.08, 0.08, 19.32], [2.45, 4.09, 19.32], [-2.79, 5.5, 31.47], [-1.68, 4.21, 29.38], [-1.12, 5.82, 28.38], [-2.8, 5.5, 27.37], [-1.7, 4.17, 25.34], [-2.8, 5.46, 23.31], [-1.12, 5.81, 22.34], [-1.63, 4.21, 21.29], [5.61, 2.59, 31.47], [6.73, 1.29, 29.38], [-0.56, 2.91, 28.38], [5.61, 2.59, 27.37], [6.72, 1.31, 25.33], [5.56, 2.58, 23.25], [-0.54, 2.91, 22.34], [6.78, 1.29, 21.32], [2.81, 3.56, 31.47], [3.92, 2.26, 29.38], [4.48, 3.88, 28.38], [2.8, 3.56, 27.37], [3.92, 2.26, 25.32], [2.83, 3.52, 23.25], [4.49, 3.86, 22.2], [3.93, 2.26, 21.04], [2.25, 6.47, 31.47], [3.36, 5.18, 29.38], [3.92, 6.79, 28.38], [2.24, 6.47, 27.37], [3.35, 5.16, 25.33], [2.21, 6.49, 23.31], [0.0, -0.0, 22.34], [3.34, 5.22, 21.32], [3.37, 0.65, 31.47], [0.56, 6.15, 29.38], [5.04, 0.97, 28.38], [3.36, 0.65, 27.37], [0.55, 6.18, 25.34], [3.38, 0.69, 23.25], [5.03, 0.98, 22.2], [0.54, 6.1, 21.29], [0.57, 1.62, 31.47], [1.68, 0.32, 29.38], [2.24, 1.94, 28.38], [0.56, 1.62, 27.37], [1.7, 0.32, 25.33], [0.59, 1.64, 23.31], [2.26, 1.95, 22.2], [1.66, 0.28, 21.32], [0.01, 4.53, 31.47], [1.12, 3.23, 29.38], [1.68, 4.85, 28.38], [0.0, 4.53, 27.37], [1.16, 3.23, 25.34], [0.0, 4.53, 23.35], [1.67, 4.86, 22.34], [1.09, 3.28, 21.29]], "largest_force_eV_per_A": 0.007}, "run_times": ["structure search with the learned potential PET-MAD and D3 (96 atoms): 299 s on 16 vCPUs (AMD EPYC).", "r²SCAN+rVV10 relaxation of a slab in our DFT code, 8 runs (40 to 96 atoms): 63 to 1,044 s each on 16 vCPUs (AMD EPYC, Intel Xeon).", "r²SCAN+rVV10 single point of a slab in our DFT code, 8 runs (40 to 96 atoms): 21 to 398 s each on 16 vCPUs (AMD EPYC, Intel Xeon)."]}